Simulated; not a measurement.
{"formula": "Tl2CaGeBr6", "space_group": "R3", "property": "effective masses", "method": {"name": "r²SCAN+rVV10 without spin–orbit coupling or phonons, as the bare bands' conductivity masses, averaged over each edge's carriers at 300 K", "program": "The DFT code and BoltzTraP2 26.3.1", "known_error": "Without spin–orbit coupling, masses in compounds of Tl, Pb, Bi, Po or At can be far off, and in our tests on two lead chalcogenides were about four times the measured ones or more."}, "notes": ["A carrier's mass is the harmonic mean over directions.", "The distance to the next band is the least at one k-point, among the states within 0.1 eV of the edge.", "A density-of-states mass gives the effective density of states at 300 K, and can lie under the conductivity mass where a band isn't parabolic.", "Spin–orbit coupling on its heavy atoms can change the masses markedly.", "Coordinates of k are in the reciprocal axes of the conventional cell.", "The remaining notes are on the crystal's structure and ground state.", "Without spin–orbit coupling, the gap in r²SCAN+rVV10 of a halide of Tl or Pb is typically about 10% too narrow.", "With spin–orbit coupling a gap in r²SCAN+rVV10 is usually too narrow, so it needn't be nearer the real one than the gap without."], "values": {"electron_mass_mₑ": 1.0, "electron_masses_by_direction_mₑ": {"in the ab plane": 1.1, "along c": 0.87}, "electron_density_of_states_mass_mₑ": 1.2, "effective_density_of_conduction_states_at_300_K_per_cm3": 3.1e+19, "conduction_bottom_at": "zone-boundary point k = (0, 0, 1.5)", "distance_to_the_next_conduction_band_eV": 0.18, "hole_mass_mₑ": 2.0, "hole_masses_by_direction_mₑ": {"in the ab plane": 1.8, "along c": 2.6}, "hole_density_of_states_mass_mₑ": 1.7, "effective_density_of_valence_states_at_300_K_per_cm3": 5.6e+19, "valence_top_at": "zone-boundary point k = (0, 0, 1.5)", "distance_to_the_next_valence_band_eV": 0.45}, "structure": {"cell": {"a": 7.816, "c": 18.601}, "sites": [["Tl", "3a", 0, 0, 0], ["Tl", "3a", 0, 0, 0.4963], ["Ca", "3a", 0, 0, 0.7284], ["Ge", "3a", 0, 0, 0.2281], ["Br", "9b", 0.0842, 0.3355, 0.3058], ["Br", "9b", 0.0896, 0.7428, 0.8071]], "relaxed_in": "r²SCAN+rVV10", "starting_structure": "a calculated one from the Alexandria database"}, "ground_state": {"method": "r²SCAN+rVV10", "program": "dft", "energy_above_hull_meV_per_atom": 55, "magnetic_order": "none"}, "run_times": {"this_property": ["r²SCAN+rVV10 single point with band energies (10 atoms, 3×3×3 k-mesh, bands at 30 k-points): 20 s on 4 vCPUs (Intel Xeon).", "r²SCAN+rVV10 single point with band energies, 4 runs (10 atoms, 3×3×3 k-mesh): from 21 s (bands at 260 k-points) to 46 s (bands at 320 k-points) on 16 vCPUs (Intel Xeon), summing to 2.0 min.", "BoltzTraP2, band interpolation and Boltzmann transport (10 atoms, 3 bands, 476 irreducible k-points): 4 s on 4 vCPUs (Intel Xeon).", "Together these used 34 vCPU-minutes."]}}